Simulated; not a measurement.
{"formula": "Cs2RbSn2I7", "space_group": "I4/mmm", "property": "electric field gradients and quadrupole couplings", "method": {"name": "r²SCAN+rVV10", "program": "dft", "known_error": "In our tests on 74 crystals, 83 quadrupole couplings of various elements lay typically 10% from the measured ones, and within 25% four times in five, though small ones can be far off."}, "notes": ["The gradients are for atoms at rest. Vzz is the tensor's principal value of largest size. A coupling is the size of eQVzz/h, for the isotope's tabulated quadrupole moment Q (Stone, IAEA, INDC(NDS)-0833, 2021). A site's number counts its element's sites in the structure's order.", "Spin–orbit coupling is left out, which can move the gradients at and beside Sn and I. In our tests it moved some heavy elements' by next to nothing, and Bi's in Bi₂Se₃ by over half.", "The remaining notes are on the crystal's structure and ground state.", "With spin–orbit coupling a gap in r²SCAN+rVV10 is usually too narrow, so it needn't be nearer the real one than the gap without."], "caution": "The crystal's structure or ground state is in some doubt; see the notes after the results.", "values": {"sites": {"Cs": {"Vzz_1e21_V_per_m2": -2.26, "asymmetry": 0.0, "isotope": "133Cs", "quadrupole_coupling_size_MHz": 0.187, "highest_NQR_line_MHz": 0.04}, "Rb": {"Vzz_1e21_V_per_m2": 0.48, "asymmetry": 0.0, "isotope": "87Rb", "quadrupole_coupling_size_MHz": 1.55, "highest_NQR_line_MHz": 0.775}, "Sn": {"Vzz_1e21_V_per_m2": -0.68, "asymmetry": 0.0}, "I1": {"Vzz_1e21_V_per_m2": 33.1, "asymmetry": 0.0, "Vzz_axis": "along c (towards a neighbouring Sn)", "isotope": "127I", "quadrupole_coupling_size_MHz": 550, "highest_NQR_line_MHz": 165}, "I2": {"Vzz_1e21_V_per_m2": 22.8, "asymmetry": 0.0, "Vzz_axis": "along c (towards a neighbouring Sn)", "isotope": "127I", "quadrupole_coupling_size_MHz": 379, "highest_NQR_line_MHz": 114}, "I3": {"Vzz_1e21_V_per_m2": 36.0, "asymmetry": 0.1, "Vzz_axis": "at right angles to c (towards a neighbouring Sn)", "isotope": "127I", "quadrupole_coupling_size_MHz": 599, "highest_NQR_line_MHz": 179}}}, "structure": {"cell": {"a": 6.133, "c": 31.04}, "sites": [["Cs", "4e", 0, 0, 0.1774], ["Rb", "2a", 0, 0, 0], ["Sn", "4e", 0, 0, 0.3987], ["I", "2b", 0, 0, 0.5], ["I", "4e", 0, 0, 0.2993], ["I", "8g", 0, 0.5, 0.0945]], "relaxed_in": "r²SCAN+rVV10", "starting_structure": "a calculated one from the Alexandria database"}, "ground_state": {"method": "r²SCAN+rVV10", "program": "dft", "energy_above_hull_meV_per_atom": 46, "magnetic_order": "none"}, "notes_on_the_results": {"notes": ["By Löwdin's projections, I1's p orbital along the axis of Vzz holds 1.60 electrons, and the two across it 1.93 each on average; I2's p orbital along the axis of Vzz holds 1.65 electrons, and the two across it 1.87 each on average; I3's p orbital along the axis of Vzz holds 1.56 electrons, and the two across it 1.88 each on average. These counts move charge from anions to cations, so they compare only between sites with like neighbours, and to about 0.03 electron. In our tests such counts followed large changes of a gradient, but not always those of about 10%.", "The remaining notes are on the crystal's structure and ground state.", "At its size, the gap in r²SCAN+rVV10 is typically 20 to 40% too narrow, by our tests, and can be under half the real one."]}, "run_times": {"this_property": ["r²SCAN+rVV10 single point with electric field gradients (12 atoms, 72 k-points): 62 s on 4 vCPUs (Intel Xeon).", "r²SCAN+rVV10 single point (12 atoms, 72 k-points): 83 s on 4 vCPUs (Intel Xeon).", "Together these used 9.7 vCPU-minutes."]}}